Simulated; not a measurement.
{"formula": "ZnInGaO4", "space_group": "Cmcm", "property": "point defect", "of": {"defect": "Mg on In's site"}, "method": {"name": "r²SCAN supercell at one k-point, searched from several starting structures in PBEsol, relaxed in VASP, given its energies by single points in our DFT code, corrected for its size, and set against HSE06's band edges", "program": "VASP 6.6.1 for the supercells' structures, with our DFT code for their energies, our DFT code for the band edges and the permittivity, and pydefect 0.10.1 for the correction", "known_error": "Twenty-four acceptors' levels were 0.26 eV from measured ones on average, and mostly too deep, and localised holes were up to 0.8 eV too deep; formation energies were 0.5 eV off for Schottky and Frenkel pairs, nearly all in halides, and a like calculation of neutral oxygen vacancies was 0.8 eV off. All those tests but the oxygen vacancies' had VASP's energies for the supercells, and not our DFT code's. The cells weren't relaxed again in our DFT code, which would usually change the energies only slightly. A capture's relaxation and emission peak are more sensitive to that."}, "notes": ["Charges from +1 to −1 were calculated, in a supercell of 84 atoms whose images lie 9.8 Å apart. There, at one mean-value k-point, away from Γ, VASP relaxed seven defect structures with PBEsol, and then, with r²SCAN, the best at each charge that the defect held. A relaxation stops, often at its first step in the second functional, once it is predicted to gain under 4 meV more in the first or 8 meV in the second, and that gain is counted. One that runs out of steps may have up to 50 meV left. The size correction (after Kumagai and Oba) uses a static permittivity of 9 to 23 by axis.", "The remaining notes are on the crystal's structure and ground state.", "The gap of an oxide of Zn, Cd, In or tetravalent Sn in r²SCAN is often half the real one."], "caution": "Some of these results are doubtful; see the notes after them.", "values": {"host_band_gap_eV": 2.74, "stable_charges": [0, -1], "further_charges_may_be_stable": true, "transition_levels": [{"charges": "0/-1", "above_valence_band_eV": 1.08, "below_conduction_band_eV": 1.66, "kind": "hole localised at the defect"}], "formation_energy_with_fermi_level_at_valence_band_top_eV": {"+1": null, "0": 1.38, "-1": 2.46}, "formation_energy_with_fermi_level_in_mid_gap_eV": 1.09, "growth_for_these_energies": {"favours_the_defect": "most", "chemical_potentials_from_elements_at_0_K_eV": {"Mg": -4.85, "In": -2.98}, "in_equilibrium_with": ["the phases into which the crystal would decompose, in its place", "O₂ gas at 1000 K and 1 bar", "solid ZnO from the Materials Project", "solid ZnGa₂O₄ from the Materials Project", "solid MgO from the Materials Project"]}, "unpaired_electrons": {"0": 1, "-1": 0}, "capture_of_a_carrier": {"charge_before": 0, "captures": "electron", "zero_phonon_line_eV": 1.66, "relaxation_energy_eV": 1.0, "mean_phonon_energy_meV": 49, "huang_rhys_factor": 20.4, "classical_barrier_to_nonradiative_capture_eV": 0.11, "emission_peak_if_radiative_eV": 0.65, "emission_width_at_300_K_eV": 0.61}}, "structure": {"cell": {"a": 5.797, "b": 8.96, "c": 6.419}, "sites": [["Zn", "4c", 0, 0.3383, 0.25], ["In", "4a", 0, 0, 0], ["Ga", "4c", 0, 0.6536, 0.25], ["O", "8f", 0, 0.2367, 0.5119], ["O", "8g", 0.2389, 0.5086, 0.25]], "relaxed_in": "r²SCAN", "starting_structure": "a calculated one from the Alexandria database"}, "ground_state": {"method": "r²SCAN", "program": "our DFT code", "energy_above_hull_meV_per_atom": 62, "magnetic_order": "none"}, "notes_on_the_results": {"notes": ["Aligned by the mean electrostatic potential, HSE06's valence-band top lies 0.87 eV below r²SCAN's, and its conduction-band bottom 0.28 eV above r²SCAN's, whose gap is 1.59 eV with the supercell's settings. Unless it is said below, a deep level stays put while those edges move, so its depth changes by that edge's shift.", "The formation energies and levels are from single points in our DFT code with r²SCAN, at the same k-point, on the structures that VASP relaxed: the perfect cell's and the defect's at charges of +1, 0 and −1, and also as the trapped hole distorts it. The elements' energies are our DFT code's too, as the chemical potentials are. The structures, the spins, the orbitals that decide which states count and the relaxation that follows a capture are VASP's. So are r²SCAN's own gap and band edges above, and the energy by which the perfect crystal traps a carrier, which therefore compares only roughly with the energies here.", "At the level (0/−1) the hole is localised on a single O (one with 1 Ga, 1 Mg and 1 Zn neighbours). Its energy is taken from the orbital that it empties, in the distorted cell with that orbital filled, since r²SCAN would spread it out, and moves with the valence-band top from r²SCAN to HSE06. It isn't known whether the defect can turn positive, since no starting structure put a second hole into the first one's distortion.", "At a charge of −1, it has 6 O at 2.05 to 2.16 Å, where In had 6 O at 2.12 to 2.21 Å. At a charge of 0 the defect has the localised hole. 64% of its orbital is on one O, with 24% in all on two more O nearby. The first O's bond to Ga, of 1.81 Å, lengthens by 0.08 Å, its bond to Zn, of 1.90 Å, lengthens by 0.06 Å, and its bond to Mg, of 2.05 Å, lengthens by 0.15 Å. Farther out, two O at 2.94 Å move most, by 0.26 Å inwards.", "These energies put the crystal 62 meV per atom above its competing phases of other formulas, so it is taken as level with them, which narrows the chemical potentials' range or fixes them.", "At a charge of 0 the defect can capture an electron from the conduction-band bottom, which frees 1.66 eV. The atoms then move, by 2.5 amu^½ Å in mass-weighted distance, and give 1.00 eV to phonons, so the emission peaks at 0.65 eV. Of that relaxation, 0.33 eV is the correction for the cell's size, mostly for the ions' polarisation beyond it. The motion and its forces are only those within the cell. By the forces that set off that motion, the phonons' mean energy is 49 meV, and so the Huang–Rhys factor is 20. That makes the band 0.52 eV wide at half its height in the cold, and 0.61 eV at 300 K. The two states' parabolas cross 0.11 eV up, which is the classical barrier to capture without light. Any error in HSE06's gap passes into these energies. Stiff modes rule the phonons' mean energy, so the Huang–Rhys factor is a lower bound. In our tests in GaN, this method's emission peaks were 0.15 to 0.9 eV too low.", "By this method a hole also traps itself in the perfect crystal, by 0.54 eV, so no more than the rest of its depth binds it to the defect.", "O₂ is taken as no richer than at 1000 K and 1 bar, and all else is at 0 K. With the Fermi level less than 0.28 eV below the conduction-band bottom its energy is below zero, so it would form until it had pushed the Fermi level back. No growth is in equilibrium with so unstable a crystal. Its own atoms' chemical potentials are on average 0.06 eV higher than those that are used, and one element's may be several times that, which would shift the formation energies, but not the levels.", "At a charge of +1, where it isn't stable, the last carriers may be the band's own, which only so small a cell holds near the defect. Only the nearest neighbours are listed, so longer bonds may be left out. HSE06 often makes so wide a gap too narrow, by a few tenths of an eV or, in the widest, by over 2 eV, so levels may lie further from one edge or both than is given, and one just inside the true gap may be missed. The edges' error also passes into the formation energies of charged states, and of those with a shallow or localised carrier.", "With two or more holes, this defect may have a lower structure than the search found, since two O atoms can then bond, and not every pair was tried. So the values that this is likeliest to change aren't given, and the others are for the structures that were found.", "The remaining notes are on the crystal's structure and ground state.", "Another structure of this formula, one from the Materials Project in space group R3m, lies 40 meV per atom below the crystal."]}, "run_times": {"this_property": ["Our DFT code, r²SCAN single point, 6 runs: from 9 s (14 atoms, 60 k-points) to 2.9 min (84 atoms, 1 k-point, spin-polarised) on 4 vCPUs, summing to 6.1 min.", "Our DFT code, HSE06 single point (14 atoms, 64 k-points): 37 s on 16 vCPUs (AMD EPYC).", "Our DFT code, r²SCAN single point with band energies, 2 runs (14 atoms, 180 k-points): 11 s (bands at 4 k-points) and 12 s (bands at 16 k-points) on 4 vCPUs.", "Our DFT code, r²SCAN DFPT Γ-point phonons, permittivity and Born charges with their ground state (14 atoms, 96 k-points, further k-points of its own for the field's response): 45 s on 16 vCPUs (AMD EPYC).", "pydefect, finite-size charge corrections, 16 runs: 2 to 6 s each on 4 vCPUs (AMD EPYC), summing to 57 s.", "Its runs, timed or not, include those on the perfect crystal, and any on an element, but not those behind its hull of competing phases."]}}